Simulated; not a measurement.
{"formula": "ScMgPdSn", "space_group": "F-43m", "property": "plasma frequency and Fermi velocity", "method": {"name": "r²SCAN", "program": "The DFT code and BoltzTraP2 26.3.1", "known_error": "In our tests on 28 metals, its plasma frequencies missed the measured ones by 13% in the median and were mostly too high, most of all in the magnets Fe and FeSn, at 1.7 and 2.6 times the measured."}, "notes": ["BoltzTraP2 interpolated the bands from 104 irreducible k-points. The sums over the Fermi surface are at 300 K, without spin–orbit coupling. The plasma frequency is Drude's, unscreened. All electrons are taken to have one mean free path λ, which isn't calculated. Correlations that make electrons heavier are left out."], "structure": {"cell": {"a": 6.764}, "sites": [["Sc", "4a", 0, 0, 0], ["Mg", "4b", 0.5, 0.5, 0.5], ["Pd", "4c", 0.25, 0.25, 0.25], ["Sn", "4d", 0.75, 0.75, 0.75]], "relaxed_in": "r²SCAN", "starting_structure": "a calculated one from the Alexandria database"}, "values": {"plasma_frequency_eV": 5.01, "rms_fermi_velocity_1e5_m_per_s": 7.45, "resistivity_times_mean_free_path_1e-16_ohm_m2": 14.7}, "ground_state": {"method": "r²SCAN", "program": "dft", "energy_above_hull_meV_per_atom": 95, "magnetic_order": "none"}, "notes_on_the_results": {"notes": ["On their own k-mesh, these sums have 0.33 states per eV and atom at the Fermi level."]}, "run_times": {"this_property": ["r²SCAN single point with band energies, 3 runs (4 atoms, 8×8×8 k-mesh): from 11 s (bands at 45 k-points) to 24 s (bands at 320 k-points) on 4 vCPUs (Intel Xeon), summing to 50 s.", "BoltzTraP2, band interpolation and Boltzmann transport, 2 runs (4 atoms, 2 bands): 7 s (45 irreducible k-points) and 8 s (104 irreducible k-points) on 4 vCPUs (AMD EPYC).", "Together these used 4.3 vCPU-minutes."]}}